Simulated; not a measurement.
{"formula": "Ba3CaF8", "space_group": "I4/mmm", "property": "phonon spectrum", "method": {"name": "harmonic phonons by finite displacements in r²SCAN", "program": "The DFT code for the forces and phonopy 4.13 for the interpolation, with our own scripts for the force constants and sums", "known_error": "In our tests of r²SCAN on insulators without moments, the highest optical frequency at Γ, without any longitudinal shift, was typically 1.3% from the measured one (91 crystals) and the entropy at 298 K 1.2% (62), with nine in ten within about 6 and 4%, but one soft polar mode was 30% too low."}, "notes": ["The force constants are from frozen waves at 4 distinct wavevectors, on a superlattice that is at least 12 Å across.", "The LO–TO splitting is from Born charges and ε∞ found by perturbation theory with r²SCAN.", "The optical frequencies at Γ are without the shift of the longitudinal modes.", "The sums over the modes are given whether or not the crystal survives to each temperature, and leave out anharmonicity and thermal expansion.", "An instability between the calculated wavevectors could be missed, as could a weak one to a uniform strain.", "The Debye temperature is that of a Debye spectrum with the same mean frequency, and can lie far from the usual one, which rests on the sound waves.", "The dispersion's lines are in the reciprocal axes of the conventional cell, and run from Γ up to the wave that doubles the primitive cell. A point with * is interpolated, which is least sure for the lowest branches, and can make a real mode imaginary. At ζ = 0 the longitudinal modes have their shift for that direction.", "Wavevectors q are in the reciprocal axes of the conventional cell.", "The remaining notes are on the crystal's structure and ground state.", "The gap of a halide in r²SCAN is typically 25 to 35% too narrow, by our tests."], "structure": {"cell": {"a": 6.019, "c": 11.979}, "sites": [["Ba", "2a", 0, 0, 0], ["Ba", "4d", 0, 0.5, 0.25], ["Ca", "2b", 0, 0, 0.5], ["F", "16m", 0.2343, 0.2343, 0.382]], "relaxed_in": "r²SCAN", "starting_structure": "a calculated one from the Alexandria database"}, "values": {"has_imaginary_modes": false, "highest_frequency_cm-1": 371, "optical_frequencies_at_gamma_cm-1": [100, 101, 102, 102, 121, 126, 126, 144, 155, 167, 167, 176, 178, 178, 186, 187, 189, 189, 198, 201, 201, 250, 250, 263, 263, 263, 265, 265, 274, 283, 314, 327, 337], "highest_longitudinal_frequency_at_gamma_cm-1": 371, "frequencies_at_zone_boundary_cm-1": {"q = (0, 0, 1)": [57, 57, 72, 72, 94, 101, 110, 111, 111, 115, 145, 163, 163, 165, 167, 180, 180, 191, 191, 193, 197, 197, 197, 238, 246, 257, 257, 261, 261, 265, 273, 273, 328, 345, 353, 359], "q = (1/2, 0, 1/2)": [64, 64, 77, 84, 86, 102, 111, 118, 134, 136, 161, 162, 166, 166, 181, 182, 182, 187, 195, 197, 201, 203, 207, 233, 240, 250, 254, 261, 263, 272, 276, 277, 317, 322, 338, 352], "q = (1/2, 1/2, 0)": [68, 69, 71, 73, 85, 85, 94, 123, 132, 158, 167, 173, 175, 180, 185, 194, 196, 203, 203, 203, 207, 217, 219, 220, 243, 245, 255, 264, 266, 271, 279, 280, 299, 303, 316, 335]}, "dispersion_cm-1": {"(ζ, 0, 0)": {"ζ = 0": [0, 0, 0, 100, 101, 102, 102, 121, 126, 126, 144, 155, 167, 167, 176, 178, 182, 186, 187, 189, 198, 201, 201, 245, 250, 256, 263, 263, 265, 265, 274, 283, 314, 327, 337, 371], "ζ = 1/2*": [62, 63, 78, 79, 89, 106, 107, 120, 132, 133, 157, 161, 167, 171, 174, 179, 181, 184, 192, 202, 203, 207, 217, 229, 241, 242, 254, 263, 266, 273, 273, 281, 321, 323, 326, 358], "ζ = 1": [57, 57, 72, 72, 94, 101, 110, 111, 111, 115, 145, 163, 163, 165, 167, 180, 180, 191, 191, 193, 197, 197, 197, 238, 246, 257, 257, 261, 261, 265, 273, 273, 328, 345, 353, 359]}, "(ζ, ζ, 0)": {"ζ = 0": [0, 0, 0, 100, 101, 102, 102, 121, 126, 126, 144, 155, 167, 167, 176, 178, 182, 186, 187, 189, 198, 201, 201, 245, 250, 256, 263, 263, 265, 265, 274, 283, 314, 327, 337, 371], "ζ = 1/4*": [44, 45, 83, 84, 93, 101, 104, 111, 123, 146, 160, 165, 170, 170, 175, 181, 183, 190, 192, 196, 201, 205, 210, 240, 249, 254, 260, 264, 264, 266, 270, 280, 311, 321, 327, 356], "ζ = 1/2": [68, 69, 71, 73, 85, 85, 94, 123, 132, 158, 167, 173, 175, 180, 185, 194, 196, 203, 203, 203, 207, 217, 219, 220, 243, 245, 255, 264, 266, 271, 279, 280, 299, 303, 316, 335]}, "(0, 0, ζ)": {"ζ = 0": [0, 0, 0, 100, 101, 102, 102, 121, 126, 126, 144, 155, 167, 167, 176, 178, 178, 187, 189, 189, 197, 201, 201, 250, 250, 263, 263, 263, 264, 265, 265, 283, 314, 327, 337, 370], "ζ = 1/2*": [34, 34, 65, 90, 90, 98, 108, 118, 118, 119, 143, 167, 167, 167, 171, 179, 179, 184, 192, 192, 195, 195, 195, 254, 254, 256, 256, 261, 261, 269, 269, 272, 321, 338, 343, 366], "ζ = 1": [57, 57, 72, 72, 94, 101, 110, 111, 111, 115, 145, 163, 163, 165, 167, 180, 180, 191, 191, 193, 197, 197, 197, 238, 246, 257, 257, 261, 261, 265, 273, 273, 328, 345, 353, 359]}}, "density_of_states": {"bin_width_cm-1": 20, "percent_of_modes": [0, 1, 2, 6, 7, 6, 5, 3, 14, 14, 8, 2, 9, 14, 0, 3, 5, 2, 0]}, "mean_frequency_cm-1": 195, "mean_frequency_by_element_cm-1": {"Ba": 112, "Ca": 187, "F": 227}, "debye_temperature_of_the_mean_frequency_K": 373, "widest_gap_cm-1": 16, "branch_groups": [{"branches": 32, "range_cm-1": [0, 283], "kinetic_energy_percent": {"F": 64, "Ba": 28}}, {"branches": 4, "range_cm-1": [299, 371], "kinetic_energy_percent": {"F": 90}}], "zero_point_energy_meV_per_atom": 36.2, "vibrational_free_energy_meV_per_atom": {"50 K": 36, "100 K": 33, "200 K": 17, "298 K": -10, "600 K": -133, "1000 K": -355}, "vibrational_entropy_J_per_K_mol_atoms": {"50 K": 2.5, "100 K": 9.1, "200 K": 21.3, "298 K": 30.1, "600 K": 46.8, "1000 K": 59.4}, "isochoric_heat_capacity_J_per_K_mol_atoms": {"50 K": 5.4, "100 K": 13.8, "200 K": 20.9, "298 K": 23.0, "600 K": 24.4, "1000 K": 24.8}, "isochoric_specific_heat_at_298_K_J_per_g_K": 0.456, "mean_on_site_force_constant_N_per_m": {"Ba": 125, "Ca": 91, "F": 62}, "rms_displacement_along_one_axis_at_298_K_Å": {"Ba": 0.089, "Ca": 0.095, "F": 0.114}, "rms_displacement_along_one_axis_at_0_K_Å": {"Ba": 0.037, "Ca": 0.051, "F": 0.067}, "rms_displacement_by_axis_at_298_K_Å": {"Ba": {"c": 0.09, "perpendicular to c": 0.089}, "Ca": {"c": 0.095, "perpendicular to c": 0.095}, "F": {"c": 0.114, "perpendicular to c": 0.114}}}, "ground_state": {"method": "r²SCAN", "program": "dft", "energy_above_hull_meV_per_atom": 38, "magnetic_order": "none"}, "notes_on_the_results": {"notes": ["The zone's boundary is listed only where a wave doubles the cell. The softest mode there has 79% of its kinetic energy on Ba and 21% on F, and moves the atoms mostly perpendicular to c. Ba moves furthest."]}, "run_times": {"this_property": ["r²SCAN single point, 11 runs (12 atoms, 4×4×4 k-mesh): 10 to 18 s each on 4 vCPUs (AMD EPYC), summing to 2.8 min.", "r²SCAN single point, 21 runs (24 atoms, 32 k-points): 9 to 13 s each on 16 vCPUs (AMD EPYC), summing to 3.7 min.", "r²SCAN DFPT permittivity and Born charges with their ground state (12 atoms, 75 k-points, further k-points of its own for the field's response): 10 s on 16 vCPUs (AMD EPYC).", "phonopy, phonon spectrum and thermal properties from given force constants (12 atoms): 3 s on 4 vCPUs (AMD EPYC).", "phonopy, phonon density of states from given force constants (12 atoms): 2 s on 4 vCPUs (AMD EPYC).", "phonopy, phonon dispersion from given force constants (12 atoms): 1 s on 4 vCPUs (AMD EPYC).", "Together these used 74 vCPU-minutes."]}}